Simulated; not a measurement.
{"formula": "LaScPt2Ge2", "space_group": "P-3m1", "property": "relaxed structure and formation energy", "method": {"name": "r²SCAN", "program": "our DFT code", "known_error": "On alloys and other crystals with few anions or none in our tests, it missed measured formation enthalpies by 0.05 eV per atom and volumes by 1.5% on average. Its competing phases and elements may have used any of our builds. Put on one zero, their energies agreed within 0.13 meV per atom in nine of ten, but about one magnetic run in fifty ended in another state."}, "notes": ["A learned potential took the relaxation's first steps, and DFT finished it. No distortion of lower symmetry was looked for, except any that an order of spins or orbitals brings, so the crystal may be unstable against one.", "The values with spin–orbit coupling rest on a further run, with no atom moved. All the others leave it out. In our tests on six compounds, our DFT code and VASP differed by 0.01 eV per atom on average in the coupling's effect on the formation energy.", "The hull is built from a list of measured and predicted phases of these elements, in the same method. Most of those were relaxed by a learned potential and then loosely by DFT, which in a few left the potential's cell as it was.", "In our tests the cohesive energies of 22 transition metals missed by 0.4 eV per atom on average, and a compound carries its elements' errors in proportion.", "The states at the Fermi level are averaged over about 0.1 eV.", "The formation energy is relative to double hcp La, hcp Sc (ferromagnetic in r²SCAN, unlike the real metal; the moments lower that metal by about 40 meV per Sc atom), fcc Pt and diamond Ge.", "Our list of phases has no other structure of this formula, so none was compared."], "values": {"formation_energy_eV_per_atom": -1.197, "energy_above_hull_meV_per_atom": 0, "cohesive_energy_eV_per_atom": 5.71, "band_gap_eV": 0.0, "states_at_fermi_level_per_eV_per_atom": 0.32, "unenhanced_sommerfeld_coefficient_mJ_per_K2_per_mol_of_atoms": 0.76, "density_g_per_cm3": 10.0, "volume_Å3_per_atom": 19.9, "magnetic_order": "none", "formation_energy_with_spin_orbit_eV_per_atom": -1.185, "band_gap_with_spin_orbit_eV": 0.0, "states_at_fermi_level_with_spin_orbit_per_eV_per_atom": 0.32, "dimensions_of_bonding": 3, "is_polar": false, "nearest_neighbours_Å": {"Pt–Ge": 2.53, "Sc–Pt": 2.87, "La–Ge": 3.29}, "neighbours": {"La": "6 Ge at 3.29 Å, 6 Pt at 3.37 Å and 2 Sc at 3.59 Å", "Sc": "6 Pt at 2.87 Å, 6 Ge at 2.94 Å and 2 La at 3.59 Å", "Pt": "4 Ge (3 at 2.53 and 1 at 2.86 Å), 3 Sc at 2.87 Å and 3 La at 3.37 Å", "Ge": "4 Pt (3 at 2.53 and 1 at 2.86 Å), 3 Sc at 2.94 Å and 3 La at 3.29 Å"}, "shortest_distances_of_other_pairs_Å": {"Pt–Pt": 3.72, "Ge–Ge": 3.91}, "lowest_mixture_of_other_formulas": [{"formula": "LaPtGe", "space_group": "I4_1md", "share_of_atoms": 0.5, "formation_energy_eV_per_atom": -1.206, "structure_is_from": "the Materials Project"}, {"formula": "ScPtGe", "space_group": "Pnma", "share_of_atoms": 0.5, "formation_energy_eV_per_atom": -1.149, "structure_is_from": "the Materials Project"}], "energy_above_that_mixture_meV_per_atom": -19}, "structure": {"cell": {"a": 4.379, "c": 7.188}, "sites": [["La", "1a", 0, 0, 0], ["Sc", "1b", 0, 0, 0.5], ["Pt", "2d", "1/3", "2/3", 0.3098], ["Ge", "2d", "1/3", "2/3", 0.7076]], "relaxed_in": "r²SCAN", "before_relaxation": {"source": "a calculated one from the Alexandria database", "space_group": "P-3m1", "cell": {"a": 4.408, "c": 7.17}, "sites": [["La", "1a", 0, 0, 0], ["Sc", "1b", 0, 0, 0.5], ["Pt", "2d", "1/3", "2/3", 0.309], ["Ge", "2d", "1/3", "2/3", 0.7112]]}}, "notes_on_the_results": {"notes": ["The relaxed crystal is itself among the listed phases, one from Alexandria.", "No lower state came from starting with parallel spins."]}, "run_times": {"relaxation_and_ground_state": ["The learned potential PET-MAD, first guess at the structure, which DFT may not use (6 atoms): 14 s on 4 vCPUs (AMD EPYC).", "Our DFT code, r²SCAN single point, 5 runs (6 atoms): from 6 s (108 k-points, spin-polarised) to 18 s (320 k-points, spin-polarised, light settings) on 4 vCPUs (Intel Xeon), summing to 50 s.", "Our DFT code, r²SCAN relaxation (6 atoms, 375 k-points, 5 steps): 17 s on 4 vCPUs (Intel Xeon 6975P-C).", "Our DFT code, r²SCAN relaxation (6 atoms, 847 k-points, 4 steps): 9 s on 16 vCPUs (AMD EPYC).", "Our DFT code, r²SCAN single point with band energies (6 atoms, 450 k-points, bands at 237 k-points): 28 s on 4 vCPUs (Intel Xeon Platinum 8488C).", "Our DFT code, r²SCAN single point with density of states (6 atoms, 196 k-points, 1,568-point k-mesh for the density of states): 12 s on 4 vCPUs (AMD EPYC).", "Our DFT code, r²SCAN+SOC single point with density of states (6 atoms, 196 k-points, 1,568-point k-mesh for the density of states): 43 s on 4 vCPUs (AMD EPYC).", "Together these used 13 vCPU-minutes."]}}